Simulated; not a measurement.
{"formula": "K3MgMn2Cl9", "space_group": "P-3m1", "property": "magnetic ground state among collinear orders", "method": {"name": "r²SCAN+U+rVV10 (U = 1.7 eV on Mn)", "program": "dft", "known_error": "On oxides and halides with a U in our tests, it told rightly whether a magnet has a net moment or is an antiferromagnet in 158 of 184, missed measured ordered moments by 0.3 μB on average, and gave an order to 10 of 11 that really have none. Its competing phases and elements may have used any of our builds. Put on one zero, their energies agreed within 0.13 meV per atom in nine of ten, but about one magnetic run in fifty ended in another state."}, "notes": ["The moments are spins alone, and a site's is that within a sphere whose radius is about 0.4 of its atom's shortest bond.", "In our tests on five chlorides and bromides, the gap in r²SCAN with a U was up to 1.5 eV too narrow."], "caution": "Some of these results are doubtful; see the notes after them.", "values": {"magnetic_order": "antiferromagnetic", "kind_of_order_is_decided_in_this_method": true, "net_moment_μB_per_formula_unit": 0.0, "site_moments_μB": {"Mn": [4.44, -4.44]}, "list_of_orders": [{"order": "the ground state's order (spins opposed in all of the Mn–Mn pairs at 5.01 Å, all at 7.01 Å and none at 7.05 Å)", "energy_meV_per_magnetic_atom": -26}, {"order": "spins opposed in all of the Mn–Mn pairs at 5.01 Å, none at 7.01 Å and none at 7.05 Å", "energy_meV_per_magnetic_atom": -25}, {"order": "spins opposed in 2/3 of the Mn–Mn pairs at 5.01 Å, 2/3 at 7.01 Å and 2/3 at 7.05 Å", "energy_meV_per_magnetic_atom": -18.6}, {"order": "spins opposed in 2/3 of the Mn–Mn pairs at 5.01 Å, 1/3 at 7.01 Å and 2/3 at 7.05 Å", "energy_meV_per_magnetic_atom": -18.3}, {"order": "parallel spins", "energy_meV_per_magnetic_atom": 0}]}, "structure": {"cell": {"a": 7.038, "c": 8.62}, "sites": [["K", "1a", 0, 0, 0], ["K", "2d", "1/3", "2/3", 0.3336], ["Mg", "1b", 0, 0, 0.5], ["Mn", "2d", "1/3", "2/3", 0.8319], ["Cl", "3e", 0.5, 0, 0], ["Cl", "6i", 0.1655, 0.8345, 0.6652]], "relaxed_in": "r²SCAN+U+rVV10 (U = 1.7 eV on Mn)", "starting_structure": "a calculated one from the Alexandria database"}, "ground_state": {"method": "r²SCAN+U+rVV10", "program": "dft", "energy_above_hull_meV_per_atom": 29}, "notes_on_the_results": {"notes": ["By their coarse meshes of k-points, the list's energies can be several meV off.", "Spins are opposed in all of the Mn–Mn pairs at 4.99 Å and in all at 7.02 Å. The spins form alternating (001) layers, 2.9 to 5.7 Å apart. The pairs that Cl bridges at over 140° are Mn–Cl–Mn at 4.99 Å (180°), all opposed.", "This is the lowest state found from eight collinear starts. The list's distances and energies, per Mn, are from rougher runs with fewer k-points, on the structure relaxed from parallel spins. With the two compared states relaxed and with the full k-points, this state lies 26 meV per Mn below parallel spins. The list leaves out further states, from −10.6 up."]}}